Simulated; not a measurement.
{"formula": "ZrP2Se6", "space_group": "R3", "property": "relaxed structure and formation energy", "method": {"name": "r²SCAN+rVV10", "program": "dft", "known_error": "On layered crystals in our tests, it missed measured formation enthalpies by 0.08 eV per atom and volumes by 1.9% on average. Its competing phases and elements may have used any of our builds. Put on one zero, their energies agreed within 0.13 meV per atom in nine of ten, but about one magnetic run in fifty ended in another state."}, "notes": ["A learned potential took the relaxation's first steps, and DFT finished it. No distortion of lower symmetry was looked for, except any that an order of spins or orbitals brings, so the crystal may be unstable against one.", "The hull is built from a list of measured and predicted phases of these elements, in the same method. Most of those were relaxed by a learned potential and then loosely by DFT, which in a few left the potential's cell as it was.", "In our tests the cohesive energies of 22 transition metals missed by 0.4 eV per atom on average, and a compound carries its elements' errors in proportion.", "A label such as P1 counts that element's sites, in the structure's order.", "The gap in r²SCAN+rVV10 is typically 20 to 30% too narrow, by our tests."], "values": {"formation_energy_eV_per_atom": -0.593, "energy_above_hull_meV_per_atom": 0, "cohesive_energy_eV_per_atom": 3.85, "band_gap_eV": 1.76, "gap_is_direct": false, "least_direct_gap_eV": 1.82, "density_g_per_cm3": 4.26, "volume_Å3_per_atom": 27.15, "magnetic_order": "none", "dimensions_of_bonding": 2, "is_polar": true, "nearest_neighbours_Å": {"P–Se": 2.19, "Zr–Se": 2.69}, "neighbours": {"Zr": "6 Se at 2.69 Å [ZrSe₆ octahedron, angles 82 to 101°]", "P1": "3 Se at 2.19 Å and 1 P at 2.21 Å", "P2": "3 Se at 2.19 Å and 1 P at 2.21 Å", "Se1": "1 P at 2.19 Å and 1 Zr at 2.69 Å (P–Se–Zr 105°)", "Se2": "1 P at 2.19 Å and 1 Zr at 2.69 Å (P–Se–Zr 106°)"}, "lowest_mixture_of_other_formulas": [{"formula": "P2Se3", "space_group": "P2_1/c", "share_of_atoms": 0.556, "formation_energy_eV_per_atom": -0.069, "structure_is_by_analogy": true}, {"formula": "ZrSe3", "space_group": "P2_1/m", "share_of_atoms": 0.444, "formation_energy_eV_per_atom": -1.243, "structure_is_from": "the Materials Project"}], "energy_above_that_mixture_meV_per_atom": -2}, "structure": {"cell": {"a": 6.484, "c": 20.136}, "sites": [["Zr", "3a", 0, 0, 0], ["P", "3a", 0, 0, 0.2771], ["P", "3a", 0, 0, 0.387], ["Se", "9b", 0.0028, 0.3598, 0.752], ["Se", "9b", 0.0066, 0.6397, 0.5794]], "relaxed_in": "r²SCAN+rVV10", "before_relaxation": {"source": "a calculated one from the Alexandria database", "space_group": "R3", "cell": {"a": 6.645, "c": 22.517}, "sites": [["Zr", "3a", 0, 0, 0], ["P", "3a", 0, 0, 0.2834], ["P", "3a", 0, 0, 0.3828], ["Se", "9b", 0.0083, 0.3845, 0.7458], ["Se", "9b", 0.0089, 0.6233, 0.5872]]}}, "notes_on_the_results": {"notes": ["Through its 6 Se, Zr shares corners with 6 P. Through its 3 Se, each P shares corners with 3 Zr.", "The strongest bonds, judged by their lengths, form layers, and the shortest contact between those is Se–Se at 3.83 Å.", "The formation energy is relative to ω-Zr (lower in r²SCAN+rVV10 than its usual form), black P (measured enthalpies usually start from red P or else from white P, which lies higher) and trigonal Se.", "Another structure of this formula, one built by analogy with a form of ZrP₂S₆, in space group P4_2/m, lies 13 meV per atom above the crystal.", "No moments survive from a start with parallel spins.", "The band gap is indirect, from a point near k = (0.6, −0.29, 1) to a point near k = (0.27, 0.24, 0.03). At their nearest, the two edges' k-points lie 0.19 Å⁻¹ apart. The least direct gap lies at a point near k = (0.57, −0.33, 0.13). Here k is in the reciprocal axes of the conventional cell."]}, "run_times": {"relaxation_and_ground_state": ["The learned potential PET-MAD, first guess at the structure, which DFT may not use (9 atoms): 12 s on 4 vCPUs (Intel Xeon).", "r²SCAN+rVV10 single point (9 atoms, 50 k-points, spin-polarised): 19 s on 4 vCPUs (AMD EPYC).", "r²SCAN+rVV10 relaxation (9 atoms, 50 k-points, 8 steps): 32 s on 4 vCPUs (AMD EPYC).", "r²SCAN+rVV10 relaxation (9 atoms, 196 k-points, 2 steps): 8 s on 16 vCPUs (AMD EPYC).", "r²SCAN+rVV10 single point with band energies (9 atoms, 50 k-points, bands at 65 k-points): 10 s on 16 vCPUs (AMD EPYC).", "r²SCAN+rVV10 single point with band energies, 2 runs (9 atoms, 50 k-points): 14 s (bands at 30 k-points) and 15 s (bands at 31 k-points) on 4 vCPUs (AMD EPYC).", "Together these used 11 vCPU-minutes."]}}